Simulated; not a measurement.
{"formula": "K3NiPd3O8", "space_group": "C2/m", "property": "altermagnetism and spin splitting", "method": {"name": "r²SCAN+U (U = 2.4 eV on Ni)", "program": "dft", "known_error": "Its classing of a given order agreed with a second analysis for all 137 antiferromagnets in our tests, so it is as sure as the calculated order and structure."}, "notes": ["The remaining notes are on the crystal's structure and ground state.", "r²SCAN+U can choose the wrong magnetic order, or give one to a crystal that really has none."], "caution": "The crystal's structure or ground state is in some doubt; see the notes after the results.", "values": {"is_altermagnet": false, "largest_spin_moment_within_a_sphere_μB": 1.68}, "structure": {"cell": {"a": 10.965, "b": 6.149, "c": 6.927, "beta": 120.68}, "sites": [["K", "2a", 0, 0, 0], ["K", "4e", 0.25, 0.25, 0], ["Ni", "2c", 0, 0, 0.5], ["Pd", "2d", 0, 0.5, 0.5], ["Pd", "4f", 0.25, 0.25, 0.5], ["O", "4i", 0.2265, 0, 0.6708], ["O", "4i", 0.2584, 0, 0.3181], ["O", "8j", 0.0343, 0.255, 0.3355]], "relaxed_in": "r²SCAN+U (U = 2.4 eV on Ni)", "starting_structure": "a calculated one from the Alexandria database"}, "ground_state": {"method": "r²SCAN+U", "program": "dft", "energy_above_hull_meV_per_atom": 54, "magnetic_order": "antiferromagnetic"}, "notes_on_the_results": {"notes": ["In the calculated order, spins are parallel out to 3.07 Å, and opposed in all of the Ni–Pd1 pairs at 5.48 Å and in none of the Ni–Ni pairs at 6.15 Å. An element's sites are numbered as they come in the structure. The real crystal's pattern can be another.", "It isn't an altermagnet, since a translation takes one spin's atoms to the other's, which makes the two spins' bands the same at every k-point. None of the orders that were searched is one.", "The remaining notes are on the crystal's structure and ground state.", "The crystal has moments on Pd, which has no U, and in our tests on such compounds the gap in r²SCAN+U was typically a third of HSE06's."]}}